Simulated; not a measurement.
{"formula": "BeGeN2", "space_group": "I-42d", "property": "point defect", "of": {"defect": "Li on Be's site"}, "method": {"name": "r²SCAN supercell at one k-point, searched from several starting structures in PBEsol, corrected for its size, and set against HSE06's band edges", "program": "VASP 6.6.1, with our DFT code for the band edges and the permittivity, and pydefect 0.10.1 for the correction", "known_error": "Twenty-four acceptors' levels were 0.26 eV from measured ones on average, and mostly too deep, and localised holes were up to 0.8 eV too deep; formation energies were 0.5 eV off for Schottky and Frenkel pairs, nearly all in halides, and a like calculation of neutral oxygen vacancies was 0.8 eV off."}, "notes": ["Charges from +3 to −1 were calculated, in a supercell of 96 atoms whose images lie 9.8 Å apart. There, at one mean-value k-point, away from Γ, VASP relaxed 15 defect structures with PBEsol, and then, with r²SCAN, the best at each charge that the defect held. A relaxation stops, often at its first step in the second functional, once it is predicted to gain under 4 meV more in the first or 8 meV in the second, and that gain is counted. One that runs out of steps may have up to 50 meV left. The size correction (after Kumagai and Oba) uses a static permittivity of 8.9 to 9.5 by axis.", "The remaining notes are on the crystal's structure and ground state.", "The gap in r²SCAN is typically 20 to 30% too narrow, by our tests."], "caution": "Some of these results are doubtful; see the notes after them.", "values": {"host_band_gap_eV": 4.46, "stable_charges": [0, -1], "further_charges_may_be_stable": true, "transition_levels": [{"charges": "0/-1", "above_valence_band_eV": 0.81, "below_conduction_band_eV": 3.65, "kind": "hole localised at the defect"}], "formation_energy_with_fermi_level_at_valence_band_top_eV": {"0": 2.7, "-1": 3.51}, "formation_energy_with_fermi_level_in_mid_gap_eV": 1.28, "growth_for_these_energies": {"chemical_potentials_from_elements_at_0_K_eV": {"Li": -0.71, "Be": -1.52}, "in_equilibrium_with": ["elemental Ge", "solid Be₃N₂ from the Materials Project", "solid LiBeN from the Materials Project"]}, "unpaired_electrons": {"0": 1, "-1": 0}}, "structure": {"cell": {"a": 4.177, "c": 8.429}, "sites": [["Be", "4a", 0, 0, 0], ["Ge", "4b", 0, 0, 0.5], ["N", "8d", 0.2321, 0.25, 0.125]], "relaxed_in": "r²SCAN", "starting_structure": "a calculated one from the Alexandria database"}, "ground_state": {"method": "r²SCAN", "program": "our DFT code", "energy_above_hull_meV_per_atom": 0, "magnetic_order": "none"}, "notes_on_the_results": {"notes": ["Aligned by the mean electrostatic potential, HSE06's valence-band top lies 0.60 eV below r²SCAN's, and its conduction-band bottom 0.07 eV above r²SCAN's, whose gap is 3.79 eV with the supercell's settings. Unless it is said below, a deep level stays put while those edges move, so its depth changes by that edge's shift.", "At the level (0/−1) the hole is localised on a single N (one with 1 Be, 2 Ge and 1 Li neighbours). Its energy is taken from the orbital that it empties, in the distorted cell with that orbital filled, since r²SCAN would spread it out, and moves with the valence-band top from r²SCAN to HSE06. In our tests holes that spread this far over their neighbours came out 0.2 to 0.3 eV too deep in a cell of the usual size. It isn't known whether the defect can turn positive, since no starting structure put a second hole into the first one's distortion.", "At a charge of −1, it has 4 N at 1.92 Å, where Be had 4 N at 1.77 Å. At a charge of 0 the defect has the localised hole. 51% of its orbital is on one N, with 6% on another N nearby. The first N's bond to Be, of 1.70 Å, lengthens by 0.02 Å, its 2 bonds to Ge, of 1.83 Å, lengthen by 0.05 Å, and its bond to Li, of 1.92 Å, lengthens by 0.17 Å.", "By these energies the crystal can't form from N₂ at 1000 K and 1 bar (−1.03 eV for N), so the growth that needs the least of that gas is taken, whether or not it is the best.", "The following capture's numbers are only for information, and aren't settled, since the carrier is loosely trapped, and in GaN such a one's emission came out 0.8 eV too low. At a charge of 0 the defect can capture an electron from the conduction-band bottom, which frees 3.65 eV. The atoms then move, by 1.1 amu^½ Å in mass-weighted distance, and give 0.59 eV to phonons, so the emission peaks at 3.06 eV. Of that relaxation, 0.18 eV is the correction for the cell's size, mostly for the ions' polarisation beyond it. The motion and its forces are only those within the cell. By the forces that set off that motion, the phonons' mean energy is 78 meV, and so the Huang–Rhys factor is 7.6. That makes the band 0.50 eV wide at half its height in the cold, and 0.53 eV at 300 K. The two states' parabolas cross 4.0 eV up, which is the classical barrier to capture without light. Any error in HSE06's gap passes into these energies.", "With the Fermi level at the valence-band top, the formation energy is 5.23 eV at a charge of +3. By these runs that charge is never stable, and in a larger cell the defect may not keep it.", "With the Fermi level less than 0.95 eV below the conduction-band bottom its energy is below zero, so it would form until it had pushed the Fermi level back.", "Only the nearest neighbours are listed, so longer bonds may be left out. HSE06 often makes so wide a gap too narrow, by a few tenths of an eV or, in the widest, by over 2 eV, so levels may lie further from one edge or both than is given, and one just inside the true gap may be missed. The edges' error also passes into the formation energies of charged states, and of those with a shallow or localised carrier.", "Another form of this crystal is 3 meV per atom lower, so this one may be unstable to a distortion that this supercell can't hold."]}, "run_times": {"this_property": ["Our DFT code, r²SCAN single point (8 atoms, 128 k-points): 6 s on 4 vCPUs (AMD EPYC).", "Our DFT code, HSE06 single point with band energies (8 atoms, 75 k-points, bands at 1 k-point): 10 s on 16 vCPUs (AMD EPYC).", "Our DFT code, r²SCAN single point with band energies (8 atoms, 245 k-points, bands at 4 k-points): 4 s on 4 vCPUs (AMD EPYC).", "Our DFT code, r²SCAN DFPT Γ-point phonons, permittivity and Born charges with their ground state (8 atoms, 128 k-points, further k-points of its own for the field's response): 21 s on 4 vCPUs (AMD EPYC).", "pydefect, finite-size charge corrections, 21 runs: 2 to 6 s each on 4 vCPUs (AMD EPYC), summing to 55 s.", "Its runs, timed or not, include those on the perfect crystal, and any on an element, but not those behind its hull of competing phases."]}}